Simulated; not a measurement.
{"formula": "C14H12CdO7", "space_group": "Ima2", "property": "orbital make-up of the electronic states", "method": {"name": "r²SCAN+rVV10, with Löwdin's projections of the states", "program": "our DFT code", "known_error": "In our tests on 61 crystals, our DFT code and VASP agreed within 0.05 eV on a centre and 1 point on a share nine times in ten, but another choice of orbitals often changes a share by 10 to 60% of itself, and typically moves a centre by 0.1 eV, or by 0.3 for an early metal's d and 0.7 for a metal's p."}, "notes": ["Our DFT code projects the states on free atoms' orbitals, made orthogonal by Löwdin's method, and our own script averages over energy, so counts and shares are approximate.", "A shell's centre is the mean energy of the middle 80% of its filled states, over all its element's atoms, and its marks are the means around their 10% and 90% points. Its count includes its share of the bonds, so a formally empty shell has one too.", "What a shell has below the lowest energy that is counted, as in the 2s bands of N, O and F, is left out, so its count can be short.", "In our tests against measurement (in arXiv:1505.05245 and arXiv:2007.11150), r²SCAN put the d states of Zn and Cd 1.6 to 3.2 eV too high.", "Energies are from the valence-band top, and states are counted down to −12 eV, or −17 for Cd 4d. A shell may have gaps between its marks, so its centre is a mean and needn't be a level. Weight in a distant band can pull a mark far out, and the centre too.", "The shares of the highest filled and the lowest empty state are means over any states that are degenerate with them. Those within 0.3 eV can differ, since a flatter band nearby can outweigh that state.", "The rest of the states lies in shells that aren't named, such as most elements' outer s, or in no orbital, as between the atoms. Most metals' empty p shells aren't projected on, so their neighbours' counts and shares take in part of that weight.", "The remaining notes are on the crystal's structure and ground state.", "The gap in r²SCAN+rVV10 is typically 20 to 30% too narrow, by our tests."], "caution": "The crystal's structure or ground state is in some doubt; see the notes after the results.", "structure": {"cell": {"a": 30.715, "b": 7.669, "c": 5.666}, "sites": [["Cd", "4b", 0.25, 0.0579, -0.0045], ["H", "8c", 0.0187, 0.1455, 0.1463], ["H", "8c", 0.0676, 0.6389, 0.2428], ["H", "8c", 0.0935, 0.1576, 0.9796], ["H", "8c", 0.1426, 0.6185, 0.0792], ["H", "8c", 0.2253, 0.7269, 0.8171], ["H", "8c", 0.2249, 0.0941, 0.5187], ["C", "8c", 0.0392, 0.0008, 0.4536], ["C", "8c", 0.0457, 0.0845, 0.2379], ["C", "8c", 0.0737, 0.5754, 0.0752], ["C", "8c", 0.0874, 0.0917, 0.1454], ["C", "8c", 0.1153, 0.5644, 0.9828], ["C", "8c", 0.1225, 0.0187, 0.2668], ["C", "8c", 0.1671, 0.0327, 0.1693], ["O", "4a", 0, 0, 0.5704], ["O", "4b", 0.25, 0.1501, 0.5977], ["O", "4b", 0.25, 0.6946, 0.2938], ["O", "8c", 0.1736, 0.0931, 0.9668], ["O", "8c", 0.199, 0.5204, 0.7983]], "relaxed_in": "r²SCAN+rVV10", "starting_structure": "a measured one from the Crystallography Open Database"}, "values": {"filled_shells": {"Cd 4d": {"electrons_per_atom": 10.0, "centre_eV": -6.45, "lower_mark_eV": -7.3, "upper_mark_eV": -4.5}, "H 1s": {"electrons_per_atom": 0.6, "centre_eV": -6.1, "lower_mark_eV": -9.4, "upper_mark_eV": -2.9}, "C 2p": {"electrons_per_atom": 2.7, "centre_eV": -4.75, "lower_mark_eV": -9.5, "upper_mark_eV": -0.9}, "O 2p": {"electrons_per_atom": 4.8, "centre_eV": -3.93, "lower_mark_eV": -8.0, "upper_mark_eV": -0.9}}, "shares_within_0.3_eV_of_the_valence_band_top_percent": {"C 2p": 70, "O 2p": 29, "the rest": 1}, "shares_within_0.3_eV_of_the_conduction_band_bottom_percent": {"C 2p": 79, "O 2p": 15, "H 1s": 1, "the rest": 5}, "shares_of_the_highest_filled_state_percent": {"C 2p": 70, "O 2p": 28, "the rest": 1}, "shares_of_the_lowest_empty_state_percent": {"C 2p": 79, "O 2p": 15, "H 1s": 1, "the rest": 5}}, "ground_state": {"method": "r²SCAN+rVV10", "program": "our DFT code", "energy_above_hull_meV_per_atom": 166, "magnetic_order": "none"}, "notes_on_the_results": {"notes": ["The remaining notes are on the crystal's structure and ground state.", "Its volume ends 5% smaller than in the measured structure from which it began."]}, "run_times": {"this_property": ["Our DFT code, r²SCAN+rVV10 single point with density of states (68 atoms, 5×5×5 k-mesh, 10×10×10 k-mesh for the density of states): 8.1 min on 16 vCPUs (AMD EPYC)."]}}